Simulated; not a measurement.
{"material": "amorphous Mg₀.₇Ga₀.₃O₁.₁₅ on 4H-SiC", "family": "amorphous insulators on GaN and silicon carbide", "design": {"channel": "4H-SiC", "host": "Mg", "guest": "Ga", "share": 0.3, "nitrogen": 0}, "what": "one cell of amorphous Mg₀.₇Ga₀.₃O₁.₁₅", "formula": "Ga18Mg42O69", "method": "Quenched from the melt with the learned potential PET-MAD, which also gave the vibrations, and relaxed with its cell in r²SCAN (our DFT code). The gap with vibrations is from one snapshot, so its difference from the gap at rest is noisy. A gap is at Γ. It passes over one filled level for every 20 anions, and up to as many empty ones that are spread over fewer than ten atoms. The optical permittivity is from r²SCAN in VASP.", "check_against_measurements": {"summary": "Barriers for holes were compared with 18 photoemission values from three groups, mostly of simple oxides on GaN. A change of insulator within one group's values was 0.63 eV off, against 1.03 eV for predicting no change, but among the metal oxides alone it was hardly better than predicting no change. Barriers for electrons failed the same check (1.6 eV off, no better than no change), and oxynitrides, the interface's own dipole and the other properties are unchecked.", "properties": {"barrier for holes": {"bar": "missed, with an error in a change of 0.63 eV, where 0.5 was allowed and predicting no change gives 1.03", "least_change_taken_as_resolved": "0.65 eV"}}, "failed": {"barrier for electrons": "an error in a change of 1.63 eV, against a bar of 0.50 and 1.60 for predicting no change"}}, "known_limit": "Against 12 measured cases on GaN and SiC, ten of this method's conduction edges were within about 0.8 eV, as often high as low. MgO's was about 3 eV too low, and that of an oxide of Al and Ti 1.5 eV too high. So a change in the barrier for electrons between insulators was no better than predicting none.", "caveats": ["By our own rule, a cell is partly crystallised if its cations' strongest Bragg peak is over half a perfect crystal's. Glassy ones have 0.15 to 0.4 of it, and some lie between.", "The hybrid's gaps of these glasses can miss those of real films by about 2 eV either way. Silica's is 9.9 eV against a measured 8.9 (Afanas'ev and Stesmans, 2000), and MgO's barriers on GaN are 2.3 eV for holes and 0.1 for electrons, against a measured 1.2 and 2.8 (Supardan and colleagues, 2019)."], "quench_ps": 14.1, "partly_crystallised": false, "density_g_cm3": 3.662, "optical_permittivity_zz": 3.059, "gap_ev": {"r2scan": 3.052, "hse06": 4.105, "dielectric_dependent_pbe0": 5.58, "dielectric_dependent_pbe0_with_vibrations": 5.308}, "cations": {"Ga": {"anions_around": 4.167, "median_bond_angstrom": 1.865}, "Mg": {"anions_around": 4.619, "median_bond_angstrom": 2.022}}, "largest_force_left_ev_angstrom": 0.045, "structure_from_learned_potential": {"lattice_angstrom": [[11.544, 0.0, 0.0], [0.0, 11.544, 0.0], [0.0, 0.0, 11.544]], "sites_fractional": [["O", 0.2031, 0.8319, 0.8618], ["Mg", 0.8364, 0.7287, 0.6504], ["O", 0.0448, 0.5981, 0.4505], ["Mg", 0.8337, 0.2185, 0.5866], ["O", 0.7398, 0.8738, 0.6679], ["O", 0.1132, 0.4287, 0.5858], ["O", 0.8137, 0.1039, 0.7065], ["O", 0.3389, 0.059, 0.7776], ["Ga", 0.12, 0.2718, 0.589], ["Mg", 0.4396, 0.0746, 0.9131], ["O", 0.9658, 0.6158, 0.675], ["O", 0.6789, 0.9615, 0.412], ["O", 0.5203, 0.9436, 0.9901], ["O", 0.4539, 0.5383, 0.2158], ["Mg", 0.0623, 0.1748, 0.863], ["O", 0.0846, 0.8106, 0.3922], ["Mg", 0.4766, 0.4842, 0.3824], ["O", 0.5365, 0.476, 0.9506], ["Ga", 0.9134, 0.3711, 0.2645], ["Mg", 0.0117, 0.2415, 0.1009], ["Ga", 0.4009, 0.9735, 0.652], ["Mg", 0.6656, 0.018, 0.7085], ["Mg", 0.5736, 0.2303, 0.663], ["Mg", 0.6916, 0.4561, 0.6076], ["Mg", 0.294, 0.7518, 0.7401], ["Ga", 0.8744, 0.9794, 0.0567], ["O", 0.6303, 0.706, 0.2961], ["Ga", 0.0092, 0.1368, 0.3879], ["Mg", 0.3691, 0.491, 0.9091], ["Ga", 0.9051, 0.3909, 0.7902], ["O", 0.6329, 0.481, 0.4484], ["O", 0.5332, 0.0509, 0.6127], ["O", 0.3796, 0.5251, 0.513], ["O", 0.8876, 0.0404, 0.397], ["Ga", 0.7738, 0.1585, 0.8662], ["O", 0.2127, 0.4608, 0.3093], ["O", 0.4521, 0.3198, 0.3835], ["O", 0.8074, 0.9946, 0.9077], ["O", 0.9772, 0.8724, 0.6022], ["Ga", 0.5549, 0.4726, 0.1103], ["Mg", 0.3783, 0.9168, 0.1016], ["O", 0.2219, 0.2635, 0.4611], ["O", 0.3016, 0.2109, 0.2201], ["O", 0.9529, 0.4026, 0.1097], ["Mg", 0.5628, 0.3077, 0.9049], ["Mg", 0.7099, 0.3423, 0.3888], ["Mg", 0.1367, 0.9884, 0.0883], ["Mg", 0.2794, 0.5558, 0.1919], ["O", 0.4019, 0.0847, 0.4246], ["Mg", 0.313, 0.2501, 0.7744], ["O", 0.2524, 0.5107, 0.0318], ["O", 0.6964, 0.6223, 0.642], ["O", 0.3899, 0.7503, 0.0683], ["O", 0.0017, 0.8675, 0.0624], ["Mg", 0.7563, 0.0801, 0.3047], ["O", 0.5147, 0.8912, 0.2257], ["Mg", 0.2492, 0.6858, 0.9875], ["O", 0.7425, 0.0365, 0.1382], ["O", 0.2891, 0.0437, 0.0208], ["Mg", 0.5728, 0.0921, 0.4496], ["Mg", 0.4714, 0.7665, 0.9117], ["O", 0.042, 0.4668, 0.8333], ["Mg", 0.6787, 0.2107, 0.1361], ["Ga", 0.5855, 0.8438, 0.3691], ["Mg", 0.0684, 0.7152, 0.5783], ["O", 0.3338, 0.7136, 0.3402], ["O", 0.9922, 0.0831, 0.0815], ["Mg", 0.3758, 0.6935, 0.5062], ["O", 0.7198, 0.2702, 0.9824], ["Ga", 0.2006, 0.9754, 0.7803], ["O", 0.5351, 0.3121, 0.1309], ["O", 0.8467, 0.3844, 0.6442], ["O", 0.5845, 0.4025, 0.7287], ["O", 0.5364, 0.7619, 0.5005], ["O", 0.1643, 0.6943, 0.1659], ["O", 0.4047, 0.2438, 0.9224], ["O", 0.1362, 0.2688, 0.9928], ["O", 0.9872, 0.2185, 0.5229], ["Mg", 0.5967, 0.7643, 0.6739], ["O", 0.7945, 0.2585, 0.2548], ["O", 0.62, 0.7206, 0.848], ["O", 0.4442, 0.8344, 0.7201], ["Mg", 0.0386, 0.8332, 0.8972], ["Ga", 0.1997, 0.3086, 0.3082], ["Mg", 0.4666, 0.7115, 0.2173], ["O", 0.1388, 0.0537, 0.3995], ["Ga", 0.6268, 0.9229, 0.1089], ["O", 0.5919, 0.1437, 0.2791], ["O", 0.8938, 0.7727, 0.8282], ["O", 0.1555, 0.2053, 0.7249], ["O", 0.0457, 0.2575, 0.2754], ["Mg", 0.6768, 0.645, 0.4584], ["Mg", 0.643, 0.5529, 0.8268], ["Ga", 0.9468, 0.6138, 0.8378], ["O", 0.7071, 0.5164, 0.1266], ["Mg", 0.2042, 0.5223, 0.4706], ["O", 0.2407, 0.9246, 0.625], ["Ga", 0.466, 0.2361, 0.2521], ["Ga", 0.9581, 0.7016, 0.3717], ["Ga", 0.3732, 0.2268, 0.488], ["O", 0.9119, 0.2517, 0.8656], ["O", 0.0476, 0.6541, 0.9643], ["O", 0.2432, 0.9275, 0.2136], ["Mg", 0.4244, 0.439, 0.6528], ["Ga", 0.2057, 0.7918, 0.2886], ["Mg", 0.8017, 0.4208, 0.0247], ["O", 0.8175, 0.5083, 0.8728], ["Mg", 0.1707, 0.5112, 0.7198], ["O", 0.91, 0.6784, 0.2211], ["O", 0.3045, 0.4241, 0.7701], ["Mg", 0.9562, 0.4806, 0.5386], ["Mg", 0.279, 0.0555, 0.317], ["O", 0.0507, 0.0026, 0.8289], ["Ga", 0.0161, 0.713, 0.111], ["Mg", 0.2874, 0.2136, 0.0407], ["O", 0.6765, 0.2298, 0.5189], ["O", 0.3548, 0.6497, 0.855], ["Mg", 0.7444, 0.6744, 0.1755], ["Mg", 0.1055, 0.4406, 0.9918], ["O", 0.8666, 0.4299, 0.3987], ["O", 0.2238, 0.6622, 0.616], ["Mg", 0.107, 0.9382, 0.5113], ["Mg", 0.9027, 0.9572, 0.7384], ["Mg", 0.7451, 0.8189, 0.8984], ["O", 0.7387, 0.8136, 0.0708], ["O", 0.4119, 0.2673, 0.6321], ["O", 0.8295, 0.738, 0.4613], ["Mg", 0.8264, 0.9109, 0.4958], ["O", 0.6123, 0.1498, 0.8165]]}, "structure_after_r2scan": {"lattice_angstrom": [[11.447, -0.196, 0.034], [-0.196, 11.727, 0.209], [0.034, 0.209, 11.425]], "sites_fractional": [["O", 0.204, 0.8273, 0.8681], ["Mg", 0.8393, 0.7344, 0.6545], ["O", 0.0458, 0.5988, 0.4469], ["Mg", 0.8364, 0.2249, 0.5841], ["O", 0.7452, 0.8779, 0.6626], ["O", 0.1141, 0.4285, 0.5858], ["O", 0.8242, 0.107, 0.706], ["O", 0.339, 0.0526, 0.7715], ["Ga", 0.1204, 0.2742, 0.585], ["Mg", 0.4728, 0.0792, 0.8831], ["O", 0.9587, 0.6152, 0.673], ["O", 0.6751, 0.9629, 0.4107], ["O", 0.5106, 0.9584, 0.9958], ["O", 0.4537, 0.5428, 0.2124], ["Mg", 0.0623, 0.1736, 0.8579], ["O", 0.0831, 0.8112, 0.3906], ["Mg", 0.48, 0.4905, 0.3822], ["O", 0.5334, 0.4815, 0.9463], ["Ga", 0.9211, 0.3638, 0.2657], ["Mg", 0.9988, 0.2326, 0.0942], ["Ga", 0.4012, 0.967, 0.6472], ["Mg", 0.6743, 0.0197, 0.6971], ["Mg", 0.5765, 0.2301, 0.6582], ["Mg", 0.6982, 0.4623, 0.6159], ["Mg", 0.2916, 0.7634, 0.7332], ["Ga", 0.8622, 0.9698, 0.0635], ["O", 0.6239, 0.7089, 0.302], ["Ga", 0.0124, 0.1307, 0.3894], ["Mg", 0.367, 0.5002, 0.9071], ["Ga", 0.9073, 0.3896, 0.7966], ["O", 0.6378, 0.4853, 0.4547], ["O", 0.5343, 0.0525, 0.6125], ["O", 0.3793, 0.5284, 0.5113], ["O", 0.887, 0.0372, 0.3881], ["Ga", 0.7761, 0.1557, 0.8662], ["O", 0.2073, 0.4549, 0.3025], ["O", 0.4569, 0.3269, 0.3777], ["O", 0.8076, 0.994, 0.9082], ["O", 0.9861, 0.8704, 0.6057], ["Ga", 0.5525, 0.4781, 0.1076], ["Mg", 0.3683, 0.9138, 0.0952], ["O", 0.2243, 0.2678, 0.4581], ["O", 0.3022, 0.2057, 0.2151], ["O", 0.9551, 0.3978, 0.1058], ["Mg", 0.5621, 0.3186, 0.9009], ["Mg", 0.7099, 0.3495, 0.3887], ["Mg", 0.1143, 0.9807, 0.1112], ["Mg", 0.2771, 0.5587, 0.1892], ["O", 0.4021, 0.0944, 0.4256], ["Mg", 0.3154, 0.2519, 0.7724], ["O", 0.2489, 0.512, 0.0308], ["O", 0.6911, 0.6257, 0.6526], ["O", 0.3859, 0.7513, 0.0648], ["O", 0.9947, 0.8614, 0.0631], ["Mg", 0.7553, 0.0865, 0.3011], ["O", 0.5058, 0.8889, 0.2291], ["Mg", 0.2417, 0.6843, 0.9819], ["O", 0.7331, 0.0443, 0.1354], ["O", 0.2533, 0.0303, 0.0086], ["Mg", 0.5719, 0.0917, 0.447], ["Mg", 0.4671, 0.7659, 0.9056], ["O", 0.0453, 0.4686, 0.8349], ["Mg", 0.6729, 0.2127, 0.1314], ["Ga", 0.5804, 0.8444, 0.3721], ["Mg", 0.07, 0.7102, 0.5766], ["O", 0.3288, 0.7047, 0.3385], ["O", 0.977, 0.0737, 0.1054], ["Mg", 0.3652, 0.6996, 0.5096], ["O", 0.7167, 0.2731, 0.9756], ["Ga", 0.2174, 0.9845, 0.8559], ["O", 0.5365, 0.3199, 0.1281], ["O", 0.8483, 0.383, 0.6488], ["O", 0.5876, 0.3966, 0.7309], ["O", 0.5323, 0.7632, 0.5091], ["O", 0.1616, 0.6946, 0.165], ["O", 0.4102, 0.2286, 0.919], ["O", 0.1351, 0.2605, 0.9928], ["O", 0.9887, 0.2153, 0.5191], ["Mg", 0.5971, 0.7704, 0.6805], ["O", 0.7898, 0.2634, 0.2506], ["O", 0.6222, 0.7232, 0.8577], ["O", 0.4551, 0.8456, 0.7416], ["Mg", 0.0351, 0.8316, 0.8971], ["Ga", 0.2011, 0.304, 0.3006], ["Mg", 0.4631, 0.7137, 0.2163], ["O", 0.1429, 0.0535, 0.4049], ["Ga", 0.6175, 0.9324, 0.1125], ["O", 0.5849, 0.1421, 0.2734], ["O", 0.8905, 0.768, 0.8297], ["O", 0.1577, 0.2121, 0.7241], ["O", 0.046, 0.2511, 0.2709], ["Mg", 0.6707, 0.6508, 0.4681], ["Mg", 0.6486, 0.5618, 0.8289], ["Ga", 0.9483, 0.6116, 0.8371], ["O", 0.7061, 0.5258, 0.1228], ["Mg", 0.2043, 0.5197, 0.462], ["O", 0.2799, 0.8838, 0.5821], ["Ga", 0.4656, 0.2394, 0.2509], ["Ga", 0.9553, 0.7021, 0.3725], ["Ga", 0.3749, 0.2318, 0.4861], ["O", 0.9156, 0.2493, 0.8734], ["O", 0.0453, 0.6558, 0.9635], ["O", 0.2431, 0.9272, 0.2172], ["Mg", 0.4308, 0.4388, 0.65], ["Ga", 0.2047, 0.7866, 0.2891], ["Mg", 0.799, 0.4229, 0.0309], ["O", 0.8185, 0.5044, 0.8733], ["Mg", 0.1807, 0.5088, 0.7187], ["O", 0.9041, 0.6759, 0.2233], ["O", 0.3124, 0.4215, 0.7723], ["Mg", 0.9582, 0.4802, 0.5393], ["Mg", 0.283, 0.0514, 0.3203], ["O", 0.0562, 0.0028, 0.8394], ["Ga", 0.0127, 0.708, 0.1106], ["Mg", 0.2854, 0.1999, 0.0349], ["O", 0.6795, 0.2269, 0.5134], ["O", 0.3481, 0.6528, 0.848], ["Mg", 0.7387, 0.6793, 0.1802], ["Mg", 0.1059, 0.4302, 0.9942], ["O", 0.8735, 0.4217, 0.3993], ["O", 0.2216, 0.6561, 0.6214], ["Mg", 0.1254, 0.9291, 0.5145], ["Mg", 0.9136, 0.9641, 0.7341], ["Mg", 0.7479, 0.8219, 0.9027], ["O", 0.7371, 0.8287, 0.0794], ["O", 0.4156, 0.2698, 0.6301], ["O", 0.8287, 0.7397, 0.4637], ["Mg", 0.8274, 0.9104, 0.4913], ["O", 0.6193, 0.1443, 0.8088]]}, "run_times": ["r²SCAN and HSE06 on the channel's crystal in our DFT code (8 atoms): 8 s on 16 vCPUs (Intel Xeon).", "melt, quench and vibrations of the glass with PET-MAD, 6 runs (129 atoms): 2,548 to 2,621 s each on 4 vCPUs (AMD EPYC).", "r²SCAN relaxation of the glass in our DFT code, 6 runs (129 atoms): 105 to 604 s each on 16 vCPUs (AMD EPYC, Intel Xeon).", "levels of the glass in our DFT code, once with HSE06 and twice with dielectric-dependent PBE0, 6 runs (129 atoms): 422 to 652 s each on 16 vCPUs (AMD EPYC, Intel Xeon).", "melt and quench of the insulator on the channel with PET-MAD, 10 runs (296 atoms): 717 to 1,829 s each on 16 vCPUs (AMD EPYC, Intel Xeon).", "r²SCAN relaxation of the stack in our DFT code, 10 runs (392 atoms): 212 to 439 s each on 16 vCPUs (AMD EPYC, Intel Xeon)."]}